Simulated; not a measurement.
{"material": "amorphous Zr₅₈La₄₂ oxide", "nominal_atomic_percent": {"La": 15.05, "O": 64.16, "Zr": 20.79}, "how_its_cells_were_made": "The learned potential PET-MAD-S 1.6 cooled 6 melts of about 101 atoms (starting temperature 3800 to 4400 K) at 85 to 750 K/ps, with its pressure corrected to DFT's, to 45% of their starting temperature, and then to 300 K in a few ps. VASP, in r²SCAN+rVV10 without spin, then relaxed each glass's atoms and volume at 0 K. Springs kept the hot anions from pairing. So fast a quench leaves more disorder than a real glass has, and the composition may really crystallise or unmix.", "cell": "Number 1 of 6. One cell's values scatter about the glass's.", "atoms_in_the_cell": {"La": 16, "O": 66, "Zr": 21}, "structure": {"method": "A learned potential's quench, last relaxed in r²SCAN+rVV10 by our DFT code.", "cubic_cell_side_angstrom": 11.354, "positions_angstrom": {"La": [[5.57, 3.96, 10.45], [8.33, 1.18, 9.43], [2.33, 8.79, 10.0], [7.82, 9.69, 1.96], [0.07, 3.14, 6.48], [4.32, 10.13, 2.08], [1.8, 6.7, 4.96], [4.53, 10.32, 7.48], [6.67, 8.04, 10.29], [2.04, 0.37, 4.5], [10.04, 7.23, 1.01], [3.72, 6.39, 1.53], [3.55, 2.93, 7.47], [6.53, 7.81, 4.82], [4.86, 4.34, 4.24], [9.59, 5.62, 4.31]], "O": [[2.37, 10.65, 6.59], [6.23, 0.05, 8.84], [3.05, 4.29, 0.44], [11.28, 7.35, 3.23], [2.5, 2.8, 5.07], [8.57, 8.59, 6.05], [6.45, 10.18, 5.85], [4.38, 6.59, 5.67], [1.56, 6.28, 9.74], [10.46, 5.28, 11.03], [5.61, 3.92, 1.69], [3.1, 8.55, 0.74], [4.7, 1.12, 6.48], [1.72, 10.56, 2.26], [8.8, 10.34, 8.42], [10.52, 9.73, 2.39], [4.1, 2.14, 10.01], [4.47, 1.09, 1.06], [0.31, 4.7, 4.58], [7.69, 1.26, 6.23], [0.27, 3.87, 1.64], [3.69, 10.65, 9.63], [10.37, 1.34, 1.9], [1.31, 6.61, 1.09], [1.25, 3.05, 10.32], [2.28, 2.0, 2.33], [0.93, 9.2, 4.75], [0.28, 9.17, 0.07], [8.27, 2.56, 2.36], [10.3, 0.15, 10.62], [2.8, 5.05, 3.34], [1.5, 0.64, 11.2], [1.7, 4.94, 7.02], [11.35, 1.81, 4.37], [8.84, 9.07, 11.04], [10.71, 7.07, 6.04], [4.4, 8.05, 8.83], [8.22, 5.46, 6.27], [5.98, 2.38, 3.96], [8.92, 10.94, 4.24], [7.86, 4.37, 11.33], [0.63, 10.46, 8.8], [4.53, 4.87, 8.62], [4.18, 11.03, 4.22], [5.74, 3.91, 6.34], [6.51, 0.15, 2.79], [5.61, 6.17, 0.08], [8.7, 7.93, 3.53], [6.56, 5.77, 3.52], [9.78, 2.79, 10.55], [2.87, 7.92, 3.23], [5.98, 10.03, 0.18], [7.71, 3.43, 8.53], [1.56, 1.84, 7.79], [1.86, 7.84, 7.3], [10.32, 5.08, 8.01], [10.63, 7.98, 8.52], [5.92, 8.7, 2.86], [9.13, 3.2, 5.04], [6.76, 1.69, 11.21], [7.69, 7.34, 1.02], [8.35, 6.48, 9.34], [10.28, 1.79, 8.13], [6.67, 7.33, 7.51], [10.46, 10.36, 6.14], [9.11, 5.2, 2.07]], "Zr": [[7.1, 5.53, 1.57], [9.72, 3.39, 1.08], [5.82, 0.6, 4.9], [6.31, 1.97, 1.89], [9.1, 4.61, 9.62], [4.84, 6.54, 7.62], [0.65, 6.3, 8.0], [1.32, 8.54, 2.2], [9.45, 1.53, 3.81], [5.19, 0.31, 10.49], [0.46, 1.32, 9.37], [2.75, 2.19, 0.36], [8.9, 7.02, 7.37], [7.59, 3.41, 6.5], [0.07, 11.17, 1.07], [0.81, 9.55, 6.9], [10.23, 9.02, 4.39], [10.22, 9.61, 9.73], [8.42, 10.64, 6.45], [1.48, 3.53, 3.39], [1.15, 4.94, 11.24]]}}, "density": {"method": "The volume that VASP's r²SCAN+rVV10 gave after the learned potential's quench.", "known_error": "It was 4% from the measured density (root mean square) in 45 oxide glasses and dense films.", "g_per_cm3": 5.89}, "thermal_conductivity": {"method": "Calculated by the harmonic theory of Allen and Feldman, in r²SCAN+rVV10 without spin, by our plane-wave PAW DFT code. That relaxed the cell's atoms again at its volume, to 0.003 eV/Å, and found its force constants by perturbation theory, at 500 eV and Γ. They were interpolated to 4×4×4 wavevectors, with the long-ranged forces of the Born charges. A mode's diffusivity sums its couplings to the others by the heat flux, and we gave that sum's delta function a Gaussian's standard deviation of 0.94 meV, which is four spacings of the lower half of the modes. The modes have Bose–Einstein statistics, and the structure is frozen at every temperature. Anharmonicity, the long free paths of sound waves, any electrons' heat and a film's interfaces are left out.", "known_error": "It usually reads low, and it failed its check on films. For about 55 bulk oxide glasses at room temperature, it gave a median 0.8 of the measured value, and 0.65 to 1.1 for eight in ten. About a quarter of those were measured as diffusivities, which we multiplied by our own heat capacities. For 19 oxide and nitride films the median was 0.8 too, but that range was 0.5 to 1.6, and it predicted the changes between one laboratory's films no better than assuming none. In–Zn and In–Ga–Zn oxides read 0.45 to 0.75, and no oxide of Hf or Zr could be checked. Other temperatures are nearly unchecked, and the cold values can be much lower still, as Si₃N₄'s was at 100 K.", "cautions": ["Some of these results are doubtful; see the notes after them."], "at_300_k_w_per_m_k": 0.85, "along_x_y_and_z_at_300_k_w_per_m_k": [0.808, 0.865, 0.878], "by_temperature_w_per_m_k": {"100 K": 0.45, "150 K": 0.613, "200 K": 0.724, "250 K": 0.799, "300 K": 0.85, "400 K": 0.911, "500 K": 0.944, "600 K": 0.963}, "notes_on_the_results": {"cautions": ["In this cell, some interpolated modes away from Γ are imaginary, and are left out."]}}, "dielectric_response": {"method": "Perturbation theory in r²SCAN+rVV10 by our DFT code, on a shifted 2×2×2 mesh, with the ions' part from the harmonic modes at Γ. One soft mode can dominate that part in a cell.", "known_error": "These weren't themselves checked against measurements. In 356 oxide cells both constants were a median 2% above those of a method in VASP, whose static constant erred by about 25% against measured oxides. That one was 1.6 to 1.8 times too high for five of nine films with much La or Zr, and only 0.4 to 0.6 of the four highest measured constants, those of Nb₂O₅, SrTa₂O₆, LaLuO₃ and a bismuth borate.", "electronic_dielectric_constant": 4.5, "static_dielectric_constant": 31.0, "mean_born_charges_e": {"La": 4.25, "O": -2.62, "Zr": 5.0}}, "notes_on_the_results": {"remarks": ["2 of the 6 melts showed Bragg peaks at first, and ended amorphous only when cooled again, faster."]}, "run_times": ["r²SCAN+rVV10 relaxation, perturbation theory with a field and Allen–Feldman sums in our DFT code (103 atoms): 750 s on 16 vCPUs (AMD EPYC)."]}